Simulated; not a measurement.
{"formula": "C2HO2Cl3", "space_group": "P2_1/c", "property": "spin–orbit splittings at the band edges", "method": {"name": "r²SCAN with spin–orbit coupling", "program": "dft", "known_error": "In our tests on 11 semiconductors with no atom heavier than tellurium, r²SCAN's split-off energies were typically 5% under the measured ones (in Carrier and Wei, arXiv:cond-mat/0403409), while its gaps are usually too narrow, and its spin splittings have had only one test against measurement (Sakano et al., arXiv:1205.3005)."}, "notes": ["The bands, and so the gap, were made self-consistent with spin–orbit coupling, with no atom moved.", "The crystal has an inversion, which with time reversal keeps every level twofold, so no band's spins are split.", "Coordinates of k are in the reciprocal axes of the conventional cell.", "The remaining notes are on the crystal's structure and ground state.", "In a crystal of molecules, the gap in r²SCAN+rVV10 was typically 35 to 45% narrower than by G₀W₀ in our tests."], "values": {"r²SCAN_gap_without_the_coupling_eV": 4.9, "r²SCAN_gap_with_the_coupling_eV": 4.89, "valence_top_at": "zone-boundary point k = (0.5, 0, 0)", "conduction_bottom_at": "Γ", "valence_spin_splitting_meV": 0, "valence_spin_splitting_coefficient_α_eV_Å": 0, "conduction_spin_splitting_meV": 0, "conduction_spin_splitting_coefficient_α_eV_Å": 0}, "structure": {"cell": {"a": 6.053, "b": 9.479, "c": 10.905, "beta": 119.02}, "sites": [["C", "4e", 0.0559, 0.1364, 0.3963], ["C", "4e", 0.1012, 0.2411, 0.8174], ["H", "4e", 0.2204, 0.0263, 0.562], ["O", "4e", 0.1547, 0.587, 0.1458], ["O", "4e", 0.2603, 0.0999, 0.5084], ["Cl", "4e", 0.1532, 0.0887, 0.924], ["Cl", "4e", 0.1669, 0.7156, 0.848], ["Cl", "4e", 0.3694, 0.2224, 0.2983]], "relaxed_in": "r²SCAN+rVV10", "starting_structure": "a measured one from the Crystallography Open Database"}, "ground_state": {"method": "r²SCAN+rVV10", "program": "dft", "energy_above_hull_meV_per_atom": 101, "magnetic_order": "none"}, "notes_on_the_results": {"notes": ["Without the coupling, neither edge is a threefold level that lies clear of the other bands, so no split-off energy is given."]}, "run_times": {"this_property": ["r²SCAN single point (32 atoms, 20 k-points): 27 s on 4 vCPUs (Intel Xeon).", "r²SCAN single point (32 atoms, 72 k-points): 12 s on 16 vCPUs (Intel Xeon).", "r²SCAN single point with band energies, 3 runs (32 atoms, 20 k-points): from 9 s (bands at 9 k-points) to 29 s (bands at 69 k-points) on 16 vCPUs (Intel Xeon), summing to 52 s.", "r²SCAN+SOC single point with band energies (32 atoms, 20 k-points, with a search for the band edges over many further k-points): 19 s on 16 vCPUs (Intel Xeon).", "Together these used 24 vCPU-minutes."]}}